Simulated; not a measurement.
{"formula": "C14H13AuClN3", "space_group": "P-1", "property": "electric field gradients and quadrupole couplings", "method": {"name": "r²SCAN+rVV10", "program": "dft", "known_error": "These runs use's own PAW data, which differ from the ground state's."}, "notes": ["The gradients are for atoms at rest. Vzz is the tensor's principal value of largest size. A coupling is the size of eQVzz/h, for the isotope's tabulated quadrupole moment Q (Stone, IAEA, INDC(NDS)-0833, 2021). A site's number counts its element's sites in the structure's order.", "Spin–orbit coupling is left out, which can move the gradients at and beside Au. In our tests it moved some heavy elements' by next to nothing, and Bi's in Bi₂Se₃ by over half.", "Our tests had no ²H, and no ¹⁴N in a molecule. Where water or a CH₃, NH₃ or NH₄ group turns, a measured coupling is an average, and can be far smaller.", "The remaining notes are on the crystal's structure and ground state.", "In a crystal of molecules, the gap in r²SCAN+rVV10 was typically 35 to 45% narrower than by G₀W₀ in our tests.", "With spin–orbit coupling a gap in r²SCAN+rVV10 is usually too narrow, so it needn't be nearer the real one than the gap without."], "values": {"sites": {"N1": {"Vzz_1e21_V_per_m2": -6.29, "asymmetry": 0.07, "isotope": "14N", "quadrupole_coupling_size_MHz": 3.11, "highest_NQR_line_MHz": 2.39}, "N2": {"Vzz_1e21_V_per_m2": -9.31, "asymmetry": 0.28, "isotope": "14N", "quadrupole_coupling_size_MHz": 4.6, "highest_NQR_line_MHz": 3.77}, "N3": {"Vzz_1e21_V_per_m2": -5.63, "asymmetry": 0.04, "isotope": "14N", "quadrupole_coupling_size_MHz": 2.78, "highest_NQR_line_MHz": 2.11}, "H1": {"Vzz_1e21_V_per_m2": 2.54, "asymmetry": 0.09, "isotope": "2H", "quadrupole_coupling_size_MHz": 0.176, "highest_NQR_line_MHz": 0.136}, "H2": {"Vzz_1e21_V_per_m2": 2.62, "asymmetry": 0.08, "isotope": "2H", "quadrupole_coupling_size_MHz": 0.181, "highest_NQR_line_MHz": 0.139}, "H3": {"Vzz_1e21_V_per_m2": 2.83, "asymmetry": 0.07, "isotope": "2H", "quadrupole_coupling_size_MHz": 0.195, "highest_NQR_line_MHz": 0.15}, "H4": {"Vzz_1e21_V_per_m2": 2.56, "asymmetry": 0.08, "isotope": "2H", "quadrupole_coupling_size_MHz": 0.177, "highest_NQR_line_MHz": 0.136}, "H5": {"Vzz_1e21_V_per_m2": 2.84, "asymmetry": 0.06, "isotope": "2H", "quadrupole_coupling_size_MHz": 0.196, "highest_NQR_line_MHz": 0.15}, "H6": {"Vzz_1e21_V_per_m2": 2.61, "asymmetry": 0.07, "isotope": "2H", "quadrupole_coupling_size_MHz": 0.18, "highest_NQR_line_MHz": 0.138}, "H7": {"Vzz_1e21_V_per_m2": 2.62, "asymmetry": 0.09, "isotope": "2H", "quadrupole_coupling_size_MHz": 0.181, "highest_NQR_line_MHz": 0.14}, "H8": {"Vzz_1e21_V_per_m2": 2.67, "asymmetry": 0.09, "isotope": "2H", "quadrupole_coupling_size_MHz": 0.184, "highest_NQR_line_MHz": 0.142}, "H9": {"Vzz_1e21_V_per_m2": 2.72, "asymmetry": 0.04, "isotope": "2H", "quadrupole_coupling_size_MHz": 0.188, "highest_NQR_line_MHz": 0.143}, "H10": {"Vzz_1e21_V_per_m2": 2.66, "asymmetry": 0.08, "isotope": "2H", "quadrupole_coupling_size_MHz": 0.184, "highest_NQR_line_MHz": 0.142}, "H11": {"Vzz_1e21_V_per_m2": 2.75, "asymmetry": 0.07, "isotope": "2H", "quadrupole_coupling_size_MHz": 0.19, "highest_NQR_line_MHz": 0.146}, "H12": {"Vzz_1e21_V_per_m2": 2.6, "asymmetry": 0.07, "isotope": "2H", "quadrupole_coupling_size_MHz": 0.179, "highest_NQR_line_MHz": 0.138}, "H13": {"Vzz_1e21_V_per_m2": 2.66, "asymmetry": 0.07, "isotope": "2H", "quadrupole_coupling_size_MHz": 0.184, "highest_NQR_line_MHz": 0.141}, "Au": {"Vzz_1e21_V_per_m2": -65.0, "asymmetry": 0.08, "Vzz_axis": "towards a neighbouring C", "isotope": "197Au", "quadrupole_coupling_size_MHz": 860, "highest_NQR_line_MHz": 430}, "C1": {"Vzz_1e21_V_per_m2": 2.46, "asymmetry": 0.31}, "C2": {"Vzz_1e21_V_per_m2": 2.8, "asymmetry": 0.09}, "C3": {"Vzz_1e21_V_per_m2": 3.34, "asymmetry": 0.3}, "C4": {"Vzz_1e21_V_per_m2": -2.71, "asymmetry": 0.06}, "C5": {"Vzz_1e21_V_per_m2": 2.93, "asymmetry": 0.07}, "C6": {"Vzz_1e21_V_per_m2": -2.68, "asymmetry": 0.03}, "C7": {"Vzz_1e21_V_per_m2": 2.93, "asymmetry": 0.34}, "C8": {"Vzz_1e21_V_per_m2": -3.43, "asymmetry": 0.63}, "C9": {"Vzz_1e21_V_per_m2": 2.88, "asymmetry": 0.46}, "C10": {"Vzz_1e21_V_per_m2": 3.75, "asymmetry": 0.06}, "C11": {"Vzz_1e21_V_per_m2": 3.33, "asymmetry": 0.5}, "C12": {"Vzz_1e21_V_per_m2": 3.23, "asymmetry": 0.13}, "C13": {"Vzz_1e21_V_per_m2": 3.92, "asymmetry": 0.14}, "C14": {"Vzz_1e21_V_per_m2": 3.24, "asymmetry": 0.06}, "Cl": {"Vzz_1e21_V_per_m2": 15.4, "asymmetry": 0.04, "isotope": "35Cl", "quadrupole_coupling_size_MHz": 30.3, "highest_NQR_line_MHz": 15.2}}}, "structure": {"cell": {"a": 7.304, "b": 9.101, "c": 10.641, "alpha": 80.49, "beta": 83.39, "gamma": 72.71}, "sites": [["N", "2i", 0.1356, 0.158, 0.1893], ["N", "2i", 0.2062, 0.8143, 0.4344], ["N", "2i", 0.2336, 0.2898, 0.0189], ["H", "2i", 0.0347, 0.9162, 0.659], ["H", "2i", 0.0097, 0.3014, 0.4187], ["H", "2i", 0.0108, 0.5781, 0.4139], ["H", "2i", 0.0357, 0.9652, 0.2201], ["H", "2i", 0.1249, 0.7221, 0.2225], ["H", "2i", 0.2363, 0.6034, 0.0227], ["H", "2i", 0.229, 0.4437, 0.8501], ["H", "2i", 0.307, 0.6232, 0.568], ["H", "2i", 0.2801, 0.1379, 0.5996], ["H", "2i", 0.329, 0.2429, 0.8349], ["H", "2i", 0.3611, 0.3575, 0.4485], ["H", "2i", 0.462, 0.3422, 0.9026], ["H", "2i", 0.4632, 0.0468, 0.2726], ["Au", "2i", 0.2608, 0.9732, 0.969], ["C", "2i", 0.0553, 0.3681, 0.333], ["C", "2i", 0.0581, 0.5209, 0.3296], ["C", "2i", 0.0869, 0.0332, 0.2764], ["C", "2i", 0.1182, 0.3033, 0.2209], ["C", "2i", 0.1231, 0.6042, 0.2197], ["C", "2i", 0.1814, 0.3875, 0.1113], ["C", "2i", 0.1861, 0.5391, 0.1079], ["C", "2i", 0.2059, 0.1499, 0.0659], ["C", "2i", 0.2508, 0.9294, 0.3525], ["C", "2i", 0.3187, 0.3325, 0.8935], ["C", "2i", 0.3461, 0.7153, 0.5019], ["C", "2i", 0.433, 0.9508, 0.3378], ["C", "2i", 0.4233, 0.153, 0.5905], ["C", "2i", 0.4668, 0.2742, 0.5074], ["Cl", "2i", 0.3383, 0.775, 0.845]], "relaxed_in": "r²SCAN+rVV10", "starting_structure": "a measured one from the Crystallography Open Database"}, "ground_state": {"method": "r²SCAN+rVV10", "program": "dft", "energy_above_hull_meV_per_atom": 209, "magnetic_order": "none"}, "notes_on_the_results": {"notes": ["By Löwdin's projections in the DFT code, Au's d orbitals hold 9.58 electrons, and dxy + dx²−y² − (dxz + dyz)/2 − dz² is +0.34, with z along the axis of Vzz. These counts move charge from anions to cations, so they compare only between sites with like neighbours, and to about 0.03 electron. A positive imbalance makes Vzz more positive, but uneven p orbitals, which aren't counted, often outweigh it.", "The gradient at Au is less sure than the known error says. Those of linear gold(I) were 11 to 38% too small, and those of square-planar gold(III) up to 1.9 mm/s off, most of all where the measured one is near zero."]}, "run_times": {"this_property": ["r²SCAN+rVV10 single point with electric field gradients (64 atoms, 60 k-points): 2.7 min on 4 vCPUs (Intel Xeon).", "r²SCAN+rVV10 single point (64 atoms, 60 k-points): 25 s on 16 vCPUs (AMD EPYC).", "Together these used 18 vCPU-minutes."]}}